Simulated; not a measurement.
{"formula": "K2Na4Fe2O5", "space_group": "P4_2/mnm", "property": "magnetic ground state among collinear orders", "method": {"name": "r²SCAN+U (U = 2.5 eV on Fe)", "program": "dft", "known_error": "On oxides and halides with a U in our tests, it told rightly whether a magnet has a net moment or is an antiferromagnet in 158 of 184, missed measured ordered moments by 0.3 μB on average, and gave an order to 10 of 11 that really have none. Its competing phases and elements may have used any of our builds. Put on one zero, their energies agreed within 0.13 meV per atom in nine of ten, but about one magnetic run in fifty ended in another state."}, "notes": ["The moments are spins alone, and a site's is that within a sphere whose radius is about 0.4 of its atom's shortest bond.", "A label such as O2 counts that element's sites, in the structure's order.", "In our tests on oxides, the gap in r²SCAN with a U missed measured ones by 0.5 eV on average, and was about as often too wide as too narrow."], "caution": "Some of these results are doubtful; see the notes after them.", "values": {"magnetic_order": "antiferromagnetic", "kind_of_order_is_decided_in_this_method": true, "net_moment_μB_per_formula_unit": 0.0, "site_moments_μB": {"Fe": [3.18, -3.18], "O2": [0.12, -0.12]}, "list_of_orders": [{"order": "the ground state's order (spins opposed in all of the Fe–Fe pairs at 3.79 Å and all at 4.57 Å)", "energy_meV_per_magnetic_atom": -82}, {"order": "spins opposed in all of the Fe–Fe pairs at 3.79 Å and half at 4.57 Å", "energy_meV_per_magnetic_atom": -77}, {"order": "spins opposed in all of the Fe–Fe pairs at 3.79 Å and none at 4.57 Å", "energy_meV_per_magnetic_atom": -73}, {"order": "spins opposed in half of the Fe–Fe pairs at 3.79 Å and half at 4.57 Å", "energy_meV_per_magnetic_atom": -41}, {"order": "parallel spins", "energy_meV_per_magnetic_atom": 0}]}, "structure": {"cell": {"a": 6.365, "c": 10.355}, "sites": [["K", "4f", 0.3101, 0.3101, 0], ["Na", "4d", 0, 0.5, 0.25], ["Na", "4e", 0, 0, 0.2228], ["Fe", "4g", 0.2088, 0.7912, 0], ["O", "2a", 0, 0, 0], ["O", "8j", 0.2118, 0.2118, 0.3358]], "relaxed_in": "r²SCAN+U (U = 2.5 eV on Fe)", "starting_structure": "a calculated one from the Materials Cloud three-dimensional crystals database, as copied in the data set Massive Atomic Diversity"}, "ground_state": {"method": "r²SCAN+U", "program": "dft", "energy_above_hull_meV_per_atom": 17}, "notes_on_the_results": {"notes": ["By their coarse meshes of k-points, the list's energies can be several meV off.", "The lowest calculated mixture of competing phases rests on the fitted energy of Fe, with which that metal's compounds are usually off by 0.1 eV for each of its atoms, and seldom by over 0.3. Alloys and other metal-rich compounds of Fe are left out in r²SCAN+U, and one of them might lower the mixture.", "Spins are opposed in all of the Fe–Fe pairs at 3.76 Å and in all at 4.56 Å. The spins form alternating (100) layers, 3.2 Å apart. The pairs that O bridges at over 140° are Fe–O–Fe at 3.76 Å (180°), all opposed.", "This is the lowest state found from ten collinear starts. The list's distances and energies, per Fe, are from rougher runs with fewer k-points, on the structure relaxed from parallel spins. With the two compared states relaxed and with the full k-points, this state lies 85 meV per Fe below parallel spins. The list leaves out further states, from −8.3 up.", "The electrons with a U may settle in several states, and this is the lowest that a search found in this cell."]}}